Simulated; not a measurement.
{"formula": "Ba6Mn5O16", "space_group": "Cmce", "property": "band gap", "method": {"name": "HSE06, without phonons or spin–orbit coupling", "program": "dft", "known_error": "In our tests on 44 magnetic insulators of 3d metals, HSE06 missed the measured gap, mostly an edge of absorption, by 0.7 eV on average, and was usually too wide."}, "notes": ["Whether the gap is direct is judged in the zone of the magnetic cell, which is twice as large as the crystal's primitive cell and folds its bands.", "Excitations within a partly filled d shell can absorb light far below this gap.", "The remaining notes are on the crystal's structure and ground state.", "r²SCAN+U can choose the wrong magnetic order, or give one to a crystal that really has none."], "caution": "The crystal's structure or ground state is in some doubt; see the notes after the results.", "values": {"band_gap_eV": 3.71, "gap_type": "direct", "least_direct_gap_eV": 3.71, "sizes_of_the_largest_moments_within_atomic_spheres_μB": {"Mn": 2.58}}, "structure": {"cell": {"a": 5.716, "b": 13.167, "c": 20.071}, "sites": [["Ba", "8f", 0, 0.0838, 0.322], ["Ba", "8f", 0, 0.1239, 0.8363], ["Ba", "8f", 0, 0.1452, 0.5222], ["Mn", "4a", 0, 0, 0], ["Mn", "8f", 0, 0.121, 0.0928], ["Mn", "8f", 0, 0.2543, 0.6885], ["O", "8e", 0.25, 0.2399, 0.25], ["O", "8f", 0, 0.0891, 0.1841], ["O", "8f", 0, 0.1169, 0.684], ["O", "8f", 0, 0.1451, 0.9984], ["O", "16g", 0.2164, 0.2241, 0.1151], ["O", "16g", 0.2232, 0.0183, 0.069]], "relaxed_in": "r²SCAN+U (U = 1.7 eV on Mn)", "starting_structure": "a measured one from the Crystallography Open Database"}, "ground_state": {"method": "r²SCAN+U", "program": "dft", "energy_above_hull_meV_per_atom": 0, "band_gap_eV": 2.49, "magnetic_order": "antiferromagnetic"}, "notes_on_the_results": {"notes": ["The remaining notes are on the crystal's structure and ground state.", "In rougher runs, whose k-points may differ, another magnetic order has nearly the lowest one's energy, and a gap in r²SCAN+U that is about 0.3 eV narrower."]}, "run_times": {"this_property": ["HSE06 single point with band energies (108 atoms, 4 k-points, bands at 1 k-point, spin-polarised): 4.1 min on 32 vCPUs (AMD EPYC)."]}}